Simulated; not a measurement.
{"formula": "Sr4Ag3Zn", "space_group": "Pmm2", "property": "optical response and colour of a metal", "method": {"name": "r²SCAN", "program": "dft", "known_error": "In our tests on 21 metals, its reflectance near 633 nm missed the measured one by 4 percentage points in the median, but by 19 to 28 in copper, TiN and AuAl₂, and in an earlier test by 38 in VN."}, "notes": ["The spectrum is that of independent particles, without local fields or spin–orbit coupling. The free electrons' damping isn't calculated, but taken as 0.1 eV. The transitions between bands are smeared by 0.1 eV, and their lifetimes, which would smooth peaks and dips, are left out.", "A reflectance is a flat surface's at normal incidence, and the colour is that of its mirror reflection in daylight. They and ε are means over polarisations. The film is free-standing and has that mean ε, and the sunlight is AM1.5G. The sphere is far smaller than the wavelength, and a value for a range is a mean over photon energy.", "r²SCAN puts the filled d bands of Ag too high, so any transitions from them begin too low, in a true metal by some tenths of an eV.", "The lowest plasmon is taken as the first energy at which ε₁ rises through zero with an ε₂ under 2, or under 5 if that zero is sharp. The strongest peak of energy loss can lie far higher."], "structure": {"cell": {"a": 4.499, "b": 4.697, "c": 11.979}, "sites": [["Sr", "1a", 0, 0, 0], ["Sr", "1b", 0, 0.5, 0.2825], ["Sr", "1c", 0.5, 0, 0.5011], ["Sr", "1d", 0.5, 0.5, 0.782], ["Ag", "1a", 0, 0, 0.7101], ["Ag", "1b", 0, 0.5, 0.5723], ["Ag", "1c", 0.5, 0, 0.201], ["Zn", "1d", 0.5, 0.5, 0.0801]], "relaxed_in": "r²SCAN", "starting_structure": "a calculated one from the Open Quantum Materials Database"}, "values": {"unscreened_plasma_energy_of_free_electrons_eV": 3.65, "least_unscreened_plasma_energy_over_polarisations_eV": 3.0, "polarisation_of_plasmon_and_onset": "along b", "lowest_plasmon_eV": 4.3, "interband_onset_eV": null, "width_of_clear_window_above_plasmon_eV": 0.0, "reflectance_percent": {"450 nm": 58, "550 nm": 65, "633 nm": 64, "650 nm": 64}, "permittivity_at_633_nm": {"ε1": -8.3, "ε2": 9.7}, "interband_ε2": {"0.5 eV": 71, "0.75 eV": 45, "1 eV": 27, "1.25 eV": 20, "1.5 eV": 12, "2 eV": 9.2, "3 eV": 3.8, "5 eV": 2.5}, "plasmonic_quality_−ε1/ε2_at_633_nm": 0.85, "colour_CIELAB": {"L*": 84, "a*": -1, "b*": 5, "C*": 5}, "sunlight_absorbed_by_an_opaque_piece_percent": 31, "daylight_through_a_10_nm_film_percent": 46, "width_of_hyperbolic_range_eV": 0.0, "absorption_of_a_small_sphere_in_water_um2_per_um3": {"400 to 700 nm": 43, "700 to 1350 nm": 6.2}, "mean_interband_ε2_from_800_to_2500_nm": 32}, "ground_state": {"method": "r²SCAN", "program": "dft", "energy_above_hull_meV_per_atom": 0, "magnetic_order": "none"}, "notes_on_the_results": {"notes": ["The free electrons' plasma energy is 3.65 eV (3.5 along a, 4.3 along b and 3.0 along c). The plasmon is given for light polarised along b, where the crystal conducts best. With the transitions between bands, the lowest plasmon lies at 4.30 eV, where that polarisation's ε₁ rises through zero and ε₂, with the free electrons' part, is 1.6. By axis, the lowest plasmons are: 4.19 eV along a, 4.30 eV along b and 4.73 eV along c.", "Up to 8 eV, the mean ε₂ of the transitions between bands has a local peak of 3.2 at 5.6 eV. For light polarised along b, the ε₂ of the transitions between bands is already over 1 at 0.3 eV, the lowest energy that is looked at, so no onset is given. It is over 1 at the plasmon, so no clear window, in which it would stay under 1, opens there.", "At 633 nm, depending on the polarisation, it reflects 62% along a, 64% along b and 66% along c, a contrast of 4 points.", "Between 0.5 and 5 eV, a small sphere of it in water absorbs with its most prominent peak at 3.41 eV, where its cross-section for each volume is 139 μm² per μm³ and ε is −2.8 + 1.9i for the polarisation that absorbs most. The sphere's plasmon needs ε₁ near −3.5 and a small ε₂.", "From 5.28 eV to 6.22 eV, ε₁ is negative for one polarisation and positive for another, and that is the widest of several such stretches. But to count as hyperbolic it has to be larger in size than ε₂ in both, and no such range is 0.05 eV wide. Within that stretch it comes nearest at 5.64 eV, where ε is 0.64 + 3.6i along a, −0.45 + 2.7i along b and 0.14 + 3.0i along c."]}, "run_times": {"this_property": ["r²SCAN single point with independent-particle optics (8 atoms, 240 k-points, 89 empty bands): 37 min on 4 vCPUs (AMD EPYC)."]}}